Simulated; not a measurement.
{"formula": "Sc2TiRh5B2", "space_group": "P4/mbm", "property": "Seebeck coefficient against doping and temperature", "of": {"carriers": "holes"}, "method": {"name": "Boltzmann equation at a constant relaxation time, on HSE06's bands with spin–orbit coupling, as our own script fitted them to its levels and r²SCAN's", "program": "The DFT code and BoltzTraP2 26.3.1", "known_error": "In our tests on five undoped semimetals at 300 K, it had the wrong sign in two, and missed the measured coefficients by 8 to 79 μV/K, while it gave another, Fe₂VAl, a false gap of about 1 eV. In later tests with the DFT code on ScAs and WSi₂, whose bands overlap by over 1 eV, it had the right signs, and missed their small coefficients by up to 7 μV/K. Our only test on a doped crystal whose bands overlap by over 0.1 eV in r²SCAN was Cu₃SbSe₄, which is really a semiconductor, and there it missed measured coefficients by up to 370 μV/K."}, "notes": ["Each mass is that of one parabolic band with as many holes and the same conductivity or Seebeck coefficient. Those are of the holes alone, and count the undoped crystal's own among them. The Seebeck mass is null where no such band was found.", "While one sign of carrier conducts, the coefficient depends on how the relaxation time changes with energy, and not on its length. The second set of values has scattering in proportion to the density of states, which in doped crystals missed measurements by more, nearly always falling short, and sometimes had the wrong sign. Among undoped semimetals it had the measured sign in CoSi, NbP, NbAs, TaAs and ScAs, but on r²SCAN's bands not in Fe₂VAl.", "Doping only moves the Fermi level in the static crystal's bands, which is crude at 10²¹ per cm³. Phonon drag and polarons are left out, and whether the crystal can be so doped or so heated isn't calculated."], "caution": "Some of these results are doubtful; see the notes after them.", "values": {"seebeck_coefficient_microvolt_per_K": null}, "structure": {"cell": {"a": 9.279, "c": 3.109}, "sites": [["Sc", "4g", 0.1743, 0.6743, 0], ["Ti", "2a", 0, 0, 0], ["Rh", "2c", 0, 0.5, 0.5], ["Rh", "8j", 0.0712, 0.2175, 0.5], ["B", "4g", 0.3773, 0.8773, 0]], "relaxed_in": "r²SCAN", "starting_structure": "a calculated one from the Materials Cloud three-dimensional crystals database, as copied in the data set Massive Atomic Diversity"}, "ground_state": {"method": "r²SCAN", "program": "dft", "energy_above_hull_meV_per_atom": 0, "magnetic_order": "none"}, "notes_on_the_results": {"notes": ["The interpolation misses further points by about 12 meV, which is more than our check allows. So the figures are only a guide, and aren't counted as this crystal's values.", "The bands are r²SCAN's, corrected by a fit to HSE06's own levels at 60 k-points. Near the edges the fit misses a point that is left out of it by about 20 meV, on average.", "The bands have an overlap of 1.88 eV, against an overlap of 1.46 eV in r²SCAN with spin–orbit coupling. A narrow gap or an overlap can change much with the method, and these results with it. HSE06 was made self-consistent on a thin k-mesh, which can widen a narrow gap by about 0.05 eV.", "Within 0.3 eV of their top, the valence bands have maxima at a point near k = (0.5, 0, 0.13) (4 valleys). Here k is in the reciprocal axes of the conventional cell. Near the valence band's top the fit misses one of HSE06's own levels by 41 meV, so a valley there may be only the fit's, and the holes' masses and coefficients may be well off. Near the conduction band's bottom the fit misses one of HSE06's own levels by 29 meV. Valleys with a barrier of under 15 meV between them count as one.", "BoltzTraP2 interpolated the bands from 643 k-points that symmetry leaves distinct, and misses further points in and around the overlap by about 12 meV.", "If the real crystal has a gap, even HSE06 may leave it too narrow or closed, since the structure was relaxed without one, which can move the bonds that set it.", "The undoped crystal's own electrons and holes change the coefficient by 10 μV/K or more up to 10²¹ per cm³ at 300 K, up to 10²¹ at 600 K and up to 10²¹ at 900 K, and the second set's often at heavier doping and lower temperature too. Those values, of which some even have their sign reversed, hang on the overlap, and on giving electrons and holes the same relaxation time.", "The undoped values hang on the overlap, and the coefficient above all on the assumption that electrons and holes have the same relaxation time.", "The values without an axis are for grains of all orientations side by side. It can conduct under 5% as well in the plane of a and b as it does at best, so the coefficient there is of little use, and a few carriers of the other sign can set it.", "No doping that was calculated gives the coefficient the carriers' own sign, so they have no power factor."]}, "run_times": {"this_property": ["r²SCAN+SOC single point with band energies, 19 runs (20 atoms, 224 k-points): from 53 s (bands at 49 k-points) to 2.3 min (bands at 50 k-points) on 16 vCPUs, summing to 29 min.", "Gaussian-process model of a hybrid's correction to the bands, 5 runs: 2 to 3 s each on 4 vCPUs, summing to 12 s.", "HSE06+SOC single point with band energies, 8 runs (20 atoms, 12 k-points, light settings): from 50 s (bands at 6 k-points) to 3.7 min (bands at 9 k-points) on 32 vCPUs, summing to 15 min.", "BoltzTraP2, band interpolation and Boltzmann transport (20 atoms, 38 bands, 643 irreducible k-points): 17 s on 4 vCPUs (AMD EPYC).", "BoltzTraP2, band interpolation and search for valleys (20 atoms, 38 bands, 643 irreducible k-points): 10 s on 4 vCPUs (AMD EPYC).", "Together these used 16 vCPU-hours."]}}